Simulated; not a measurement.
{"formula": "PuCuSbH", "space_group": "P3m1", "property": "relaxed structure and formation energy", "method": {"name": "r²SCAN", "program": "dft", "known_error": "On compounds of Pa to Cm in our tests, with or without rVV10, it missed over 50 measured formation enthalpies by 0.07 to 0.08 eV per atom and 147 volumes by 2.2% on average."}, "notes": ["A learned potential took the relaxation's first steps, and DFT finished it. No distortion of lower symmetry was looked for, except any that an order of spins or orbitals brings, so the crystal may be unstable against one.", "The values with spin–orbit coupling rest on a further run, with no atom moved and the spins started along c. All the others leave it out. With Pa to Cm we haven't tested the coupling's effect on the formation energy against measurement, and it can differ much between functionals and between programs.", "The hull is built from a list of measured and predicted phases of these elements, in the same method. Most of those were relaxed by a learned potential and then loosely by DFT, which in a few left the potential's cell as it was.", "In our tests the cohesive energies of 22 transition metals missed by 0.4 eV per atom on average, and a compound carries its elements' errors in proportion.", "In our tests the cohesive energies of Th to Cm missed by up to 1 eV per atom.", "The density takes Pu's mass number as 244.", "The formation energy leaves out zero-point energy, which matters with so much hydrogen.", "Our list of phases has no other structure of this formula, so none was compared.", "A partly filled 5f shell has several states in r²SCAN, and a calculation can end in one that is up to 0.1 eV per atom above the lowest, with another gap and another ranking of the magnetic orders. In our tests, r²SCAN's volumes for metals with moments on plutonium ran from 6% too small to 10% too large.", "The moments on plutonium are the spins alone, without the orbital moment, which opposes the spin and is usually as large or larger. The real moments on plutonium, and their order, may be quite different, and in many such metals they vanish. With five 5f electrons plutonium's real moment is about 1 μB at most, and with six it is zero, so a larger spin here doesn't mean a larger real moment.", "Plutonium has no stable isotope, so this crystal is radioactive.", "Its gap is called direct or indirect in the zone of the magnetic cell, which is 4 times as large as the crystal's primitive cell and folds its bands. r²SCAN puts the filled 5f levels of plutonium too high and the empty ones too low, so the real gap may be much wider than r²SCAN's.", "r²SCAN can choose the wrong magnetic order, or give one to a crystal that really has none."], "structure": {"cell": {"a": 4.307, "c": 4.427}, "sites": [["Pu", "1a", 0, 0, 0], ["Cu", "1b", "1/3", "2/3", 0.4085], ["Sb", "1c", "2/3", "1/3", 0.537], ["H", "1b", "1/3", "2/3", 0.0411]], "relaxed_in": "r²SCAN", "before_relaxation": {"source": "a calculated one from the Alexandria database", "space_group": "P3m1", "cell": {"a": 4.315, "c": 4.323}, "sites": [["Pu", "1a", 0, 0, 0], ["Cu", "1b", "1/3", "2/3", 0.4123], ["Sb", "1c", "2/3", "1/3", 0.5337], ["H", "1b", "1/3", "2/3", 0.0249]]}}, "values": {"formation_energy_eV_per_atom": -0.635, "energy_above_hull_meV_per_atom": 0, "cohesive_energy_eV_per_atom": 3.64, "band_gap_eV": 0.09, "gap_is_direct": false, "least_direct_gap_eV": 0.16, "density_g_per_cm3": 10.05, "volume_Å3_per_atom": 17.79, "magnetic_order": "antiferromagnetic", "kind_of_order_is_decided_in_this_method": true, "net_moment_μB_per_formula_unit": 0.0, "formation_energy_with_spin_orbit_eV_per_atom": -0.616, "band_gap_with_spin_orbit_eV": 0.0, "dimensions_of_bonding": 3, "is_polar": true, "nearest_neighbours_Å": {"Cu–H": 1.63, "Pu–H": 2.49, "Cu–Sb": 2.55}, "neighbours": {"Pu": "3 H at 2.49 Å, 3 Cu at 3.08 Å and 6 Sb (3 at 3.22 and 3 at 3.44 Å)", "Cu": "1 H at 1.63 Å, 3 Sb at 2.55 Å and 3 Pu at 3.08 Å", "Sb": "3 Cu at 2.55 Å and 6 Pu (3 at 3.22 and 3 at 3.44 Å)", "H": "1 Cu at 1.63 Å and 3 Pu at 2.49 Å"}, "lowest_mixture_of_other_formulas": [{"formula": "Pu3Cu3Sb4", "space_group": "I-43d", "share_of_atoms": 0.556, "formation_energy_eV_per_atom": -0.691, "structure_is_by_analogy": true}, {"formula": "PuH3", "space_group": "P6_3/mmc", "share_of_atoms": 0.333, "formation_energy_eV_per_atom": -0.592, "structure_is_from": "the Materials Project"}, {"formula": "Cu", "share_of_atoms": 0.083}, {"formula": "Sb", "share_of_atoms": 0.028}], "energy_above_that_mixture_meV_per_atom": -54}, "notes_on_the_results": {"notes": ["Through its 3 H, Pu shares corners with 6 Pu (Pu–H–Pu 119°). That count leaves out Cu and Sb.", "The formation energy is relative to distorted δ-Pu (not its usual form, antiferromagnetic in r²SCAN, unlike the real metal), fcc Cu, rhombohedral Sb and H₂ molecules.", "In its magnetic order, a distortion strains the crystal by up to 0.3% and shifts atoms by up to 0.01 Å, which is averaged out in the structure that is given. Before that averaging, Pu has 3 H (1 at 2.47, 1 at 2.50 and 1 at 2.51 Å).", "With spin–orbit coupling any gap is at most 0.03 eV."]}, "run_times": {"relaxation_and_ground_state": ["The learned potential PET-OMat, first guess at the structure, which DFT may not use (4 atoms): 11 s on 4 vCPUs (AMD EPYC).", "r²SCAN single point, 6 runs (spin-polarised): from 26 s (4 atoms, 144 k-points) to 3.7 min (8 atoms, 256 k-points, light settings) on 4 vCPUs (Intel Xeon), summing to 6.7 min.", "r²SCAN single point, 4 runs (spin-polarised): from 61 s (16 atoms, 128 k-points, light settings) to 5.6 min (16 atoms, 960 k-points) on 16 vCPUs, summing to 12 min.", "r²SCAN relaxation (4 atoms, 675 k-points, spin-polarised, 8 steps): 90 s on 4 vCPUs (AMD EPYC).", "r²SCAN relaxation, 4 runs (spin-polarised): from 2.1 min (4 atoms, 3,645 k-points, 5 steps) to 30 min (16 atoms, 960 k-points, 6 steps) on 16 vCPUs, summing to 45 min.", "r²SCAN single point with band energies, 4 runs (16 atoms, spin-polarised): from 4.8 min (108 k-points, bands at 15 k-points) to 16 min (960 k-points, bands at 20 k-points) on 16 vCPUs, summing to 35 min.", "r²SCAN+SOC single point with band energies, 2 runs (16 atoms, 108 k-points): 19 min (bands at 15 k-points) and 33 min (with a search for the band edges over many further k-points) on 16 vCPUs (Intel Xeon).", "Together these used 39 vCPU-hours."]}}